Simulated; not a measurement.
{"title": "an adsorbed AlBr taking Br from the terrace, and leaving as AlBr₂, on NiAl(110) with 1 Br on the cell's terrace", "sort": "a metal adatom's uptake of a ligand, and its desorption", "process": "chemical etching, by neutral molecules or atoms in a vacuum, with no ions, light or solvent", "equation": "*AlBr + *Br → AlBr₂(g)", "notation": "A star marks an atom or group that is bound to the metal, and (g) one molecule in the gas. The adatom is written with every ligand that touches it, whether or not that also touches the terrace.", "surface": "NiAl(110), with one Al adatom as *AlBr, and 1 further Br on the terrace in each cell (1.1 per nm²). A learned potential relaxed 204 arrangements, and DFT 3 of the lowest that have just those ligands on the adatom, a further Br near it and a whole terrace. The lowest that kept those ligands and the terrace in DFT is used, and another form may be lower.", "series": [{"series": "A metal's adatom takes a ligand from the terrace and desorbs (the element that it takes: Br; the atoms of that element that it already has: 1; its other ligands, which are O atoms: 0; the atoms of that element on the cell's terrace: 1)", "what_changes": "the metal and its face", "here": "Al on NiAl(110)"}, {"series": "A metal's adatom takes a ligand from the terrace and desorbs (the metal and its face: Al on NiAl(110); the atoms of that element that it already has: 1; its other ligands, which are O atoms: 0; the atoms of that element on the cell's terrace: 1)", "what_changes": "the element that it takes", "here": "Br"}, {"series": "A metal's adatom takes a ligand from the terrace and desorbs (the metal and its face: Al on NiAl(110); the element that it takes: Br; its other ligands, which are O atoms: 0; the atoms of that element on the cell's terrace: 1)", "what_changes": "the atoms of that element that it already has", "here": 1}, {"series": "A metal's adatom takes a ligand from the terrace and desorbs (the metal and its face: Al on NiAl(110); the element that it takes: Br; the atoms of that element that it already has: 1; its other ligands, which are O atoms: 0)", "what_changes": "the atoms of that element on the cell's terrace", "here": 1}], "method": {"slab": "The slab was cut from the bulk crystal, with 4 atomic layers. The lowest 2 are held at the bulk's places. For this record DFT relaxed all but the 32 held atoms of the slab's 67 (Al₃₃Ni₃₂Br₂), in a periodic cell of 11.43 by 9.90 Å at 125° (0.92 nm²) that is 22.5 Å high.", "dft": "Plane-wave PAW DFT in our DFT code, with a cutoff of 510 eV (around which the plane waves fade out), a 3×3 mesh of k-points centred on Γ, Gaussian smearing of 0.2 eV and a dipole correction. Each gas is one molecule in a box, at the same cutoff. Structures were converged on r²SCAN+rVV10's own forces, to 0.03 eV/Å unless a doubt says otherwise, by our optimiser, in which a learned potential only chooses the next point. Each energy is then a single point with a search for lower electronic states, magnetic ones included. The values in rev-vdW-DF2 and RPBE are such single points on r²SCAN+rVV10's structures, and not those methods' own minima or saddles. RPBE has no dispersion term, so can put a state that dispersion binds, as it does a large adsorbed molecule, far too high. VASP 6.6.1 repeated r²SCAN+rVV10's single points, with its own PAW datasets and a cutoff of 600 eV.", "search": "Paths were searched with the potential PET-MAD (PET-MAD-S 1.6, learned from r²SCAN without spin), with D3(BJ) added. From 2 choices of reacting atoms it relaxed 94 poses with the bonds half made, tried to climb from 1 of them to saddles, and drove the bonds from 10 other starts, and found 11 paths, repeats included. The choices were of these sorts: with Br pulled along the terrace; with Br pulled off the terrace. 6 of the lowest paths were then tried in DFT. The record gives the lowest, preferring those without side reactions. Each saddle has a negative curvature in DFT, and was followed down on both sides. A lower path, or another reaction altogether, may exist. Beside those counts, a second search from 21 new starts, with another learned potential, offered DFT two further paths. The path leaves out a move of over 1 Å on the terrace. So a learned potential tried 136 hops, turns and uptakes, in search of a whole route, with any minima that the terrace's symmetry or an exchange of like atoms relates taken as one. DFT sized 1 route, by a few steps of relaxation at new minima, and across the proposed modes of new saddles.", "zero_point_terms": "They are harmonic, from the vibrations of 10 atoms at and around the reacting bonds, with all the others held.", "warnings": "The optimiser's points go through the program's interface for dynamics, which can warn of a trajectory's energy whenever the search jumps to an unrelated structure. A real change of electronic state at a given structure shows against its single point, and is then listed as a doubt."}, "known_errors": ["This sort of step hasn't been checked against measurements. In a related check of 14 measured bonds of H, O, Cl and I atoms to metals, r²SCAN+rVV10 overbound by a mean 12% (28% in the four with a halogen), where RPBE erred by 5%.", "In 25 such steps whose site and path were searched again, from other seeds and harder, the barrier moved by a mean 0.09 eV (16%). It fell by 0.1 to 0.2 eV in four, and rose by 0.1 to 0.5 eV in six. ", "Energies are electronic ones, extrapolated to no smearing, with no zero-point, thermal or entropy terms and no spin–orbit coupling. They hold for this slab and coverage, and the slab's size wasn't varied for this case.", "The adatom stands for one that a step edge, an ion or earlier etching has supplied, and the cost of making it isn't included. Real metals often etch through a thicker reacted layer, or as dimers and trimers, which weren't calculated."], "doubts": ["The leaving molecule has an open shell, for which semilocal DFT without spin–orbit coupling is less sure. That bears only on the energies to the gas."], "reacting_bonds": {"mechanism_searched": "The adatom binds one more Br, which may also stay bound to the terrace. The path ends at the adsorbed AlBr₂, if that has a minimum, and the desorption is then given only as an energy.", "bonds_to_form": ["Al65–Br67"], "bonds_free_to_break_or_stay": ["Ni52–Br67", "Ni54–Br67"]}, "outcome": "One saddle was found on the path. The step's largest rise is from the path's end to the products apart. The barrier counts from before a move of 2.8 Å to the path's start, whose own saddle wasn't located. At the path's end the new ligand is on 1 terrace atom.", "values": [{"quantity": "barrier", "definition": "The energy of the saddle less that of the surface before the step. The path itself starts 0.04 eV above the latter, and no saddle between those two was converged.", "eV": {"r²SCAN+rVV10": 0.18, "rev-vdW-DF2": 0.1, "RPBE": 0.06, "r²SCAN+rVV10 in VASP": 0.18}, "agreement": "The slab's 2 methods with dispersion span 0.08 eV, or 44% of r²SCAN+rVV10's value.", "zero_point_term_to_add_eV": {"r²SCAN+rVV10": -0.01}}, {"quantity": "reverse barrier", "definition": "The energy of the saddle less that of the path's end.", "eV": {"r²SCAN+rVV10": 0.29, "rev-vdW-DF2": 0.32, "RPBE": 0.39, "r²SCAN+rVV10 in VASP": 0.3}, "agreement": "The slab's 2 methods with dispersion span 0.03 eV, or 10% of r²SCAN+rVV10's value.", "zero_point_term_to_add_eV": {"r²SCAN+rVV10": -0.01}}, {"quantity": "largest rise", "definition": "Each method's own largest rise from one state to a later one, between the reactants and the products, among the states that it calculated. In r²SCAN+rVV10 it's from the path's end to the products apart.", "eV": {"r²SCAN+rVV10": 3.22, "rev-vdW-DF2": 2.95, "RPBE": 2.22, "r²SCAN+rVV10 in VASP": 3.24}, "agreement": "The slab's 2 methods with dispersion span 0.27 eV, or 8% of r²SCAN+rVV10's value.", "zero_point_term_to_add_eV": {"r²SCAN+rVV10": -0.03}}, {"quantity": "reaction energy", "definition": "The energy of the products apart less that of the surface before the step. It's negative where the step releases energy. The surface after was relaxed from this path's end, and may not be in its lowest form.", "eV": {"r²SCAN+rVV10": 3.11, "rev-vdW-DF2": 2.74, "RPBE": 1.9, "r²SCAN+rVV10 in VASP": 3.11}, "agreement": "The slab's 2 methods with dispersion agree on the sign, and span 0.37 eV, or 12% of r²SCAN+rVV10's value. RPBE, without dispersion, has the same sign as r²SCAN+rVV10.", "zero_point_term_to_add_eV": {"r²SCAN+rVV10": -0.03}}, {"quantity": "reaction energy before anything leaves", "definition": "The energy of the path's end less that of the surface before the step. The path's end may not be the adsorbed product's lowest form.", "eV": {"r²SCAN+rVV10": -0.11, "rev-vdW-DF2": -0.22, "RPBE": -0.32, "r²SCAN+rVV10 in VASP": -0.12}, "agreement": "The slab's 2 methods with dispersion agree on the sign, and span 0.11 eV, or 100% of r²SCAN+rVV10's value. RPBE, without dispersion, has the same sign as r²SCAN+rVV10.", "zero_point_term_to_add_eV": {"r²SCAN+rVV10": 0.0}}, {"quantity": "desorption energy of what leaves", "definition": "The energy of the products apart less that of the path's end. It includes the surface's relaxation afterwards, and no barrier to it was searched for. The path's end may not be the adsorbed product's lowest form.", "eV": {"r²SCAN+rVV10": 3.22, "rev-vdW-DF2": 2.95, "RPBE": 2.22, "r²SCAN+rVV10 in VASP": 3.24}, "agreement": "The slab's 2 methods with dispersion agree on the sign, and span 0.27 eV, or 8% of r²SCAN+rVV10's value. RPBE, without dispersion, has the same sign as r²SCAN+rVV10.", "zero_point_term_to_add_eV": {"r²SCAN+rVV10": -0.03}}], "rate_constants": {"about": "log₁₀ of rates in s⁻¹ over one saddle at one site, by harmonic transition-state theory. Each takes its method's energies, and r²SCAN+rVV10's quantum vibrations of the atoms that the zero-point terms cover, with those under 50 cm⁻¹ raised to that. The spread is that of the methods with dispersion. It isn't the whole error, since tunnelling, other paths, anharmonic motion and the other atoms' entropy are left out. None is given where a barrier is too low for the theory, or from a molecule that the method binds by under 3kT. They haven't been checked against measurements, and aren't rates of growth or etching.", "tables": [{"of": "From the surface before the step over the saddle. The products lie above this saddle, so the whole step can be far slower.", "rates": [{"celsius": 25, "log10_per_second": {"r²SCAN+rVV10": 9.4, "rev-vdW-DF2": 10.7, "RPBE": 11.3}, "spread_in_decades": 1.3}, {"celsius": 250, "log10_per_second": {"r²SCAN+rVV10": 10.7, "rev-vdW-DF2": 11.5, "RPBE": 11.8}, "spread_in_decades": 0.8}, {"celsius": 600, "log10_per_second": {"r²SCAN+rVV10": 11.4, "rev-vdW-DF2": 11.8, "RPBE": 12.1}, "spread_in_decades": 0.4}]}, {"of": "Backwards from the path's end over the saddle.", "rates": [{"celsius": 25, "log10_per_second": {"r²SCAN+rVV10": 7.5, "rev-vdW-DF2": 7.0, "RPBE": 5.9}, "spread_in_decades": 0.5}, {"celsius": 250, "log10_per_second": {"r²SCAN+rVV10": 9.6, "rev-vdW-DF2": 9.4, "RPBE": 8.7}, "spread_in_decades": 0.2}, {"celsius": 600, "log10_per_second": {"r²SCAN+rVV10": 10.7, "rev-vdW-DF2": 10.6, "RPBE": 10.2}, "spread_in_decades": 0.1}]}]}, "notes": ["A separate search found no form of the adsorbed product that lies more than 0.05 eV below the path's end in r²SCAN+rVV10."], "states": {"about": "All of these are r²SCAN+rVV10's, unless a key names another method. An atom's number is its place in the cell, and a bonded neighbour is any atom within about 1.3 times the sum of the covalent radii, which at a saddle can be a mere contact. Energies count from the surface before the step, with any arriving gas far away. An imaginary wavenumber is from DFT's curvature along a direction that the optimiser's model gave, so its size is a lower limit. Atoms' moments are Hirshfeld's. Where a molecule has no bound empty level, its LUMO is a state of its box. A d band's centre is taken from 10 eV below the Fermi level to 5 eV above. The dipole is the whole cell's, and is positive where its positive end is on top.", "in_order": [{"state": "the surface before the step", "is": "a minimum", "energy_eV": 0.0, "lengths_Å": {"Al65–Br67": 4.57, "Ni52–Br67": 2.53, "Ni54–Br67": 2.54}, "bonded_neighbours_Å": {"Ni52": "Al42 2.41, Al44 2.41, Al58 2.46, Al63 2.48, Al60 2.50, Al57 2.60, Br67 2.53, Ni37 2.76", "Ni54": "Al46 2.40, Al44 2.41, Al62 2.44, Al59 2.51, Al60 2.54, Al57 2.56, Br67 2.54, Ni38 2.78", "Al65": "Br66 2.24, Ni49 2.32, Ni55 2.34, Al63 2.77, Al62 2.77", "Br67": "Ni52 2.53, Ni54 2.54, Al57 2.54"}, "bader_charges_e": {"Ni52": -1.5, "Ni54": -1.51, "Al65": 1.62, "Br67": -0.61}, "work_function_eV": 4.97, "d_band_centres_from_the_fermi_level_eV": {"Ni52": -1.88, "Ni54": -1.87}, "dipole_e_Å": 0.04}, {"state": "the path's start", "is": "a minimum", "energy_eV": 0.04, "lengths_Å": {"Al65–Br67": 3.73, "Ni52–Br67": 2.53, "Ni54–Br67": 4.77}, "other_bonds_since_the_reactants": "Ni50–Br67 and Al63–Br67 formed, and Al57–Br67 parted"}, {"state": "the saddle", "is": "a saddle", "energy_eV": 0.18, "lengths_Å": {"Al65–Br67": 2.9, "Ni52–Br67": 2.68, "Ni54–Br67": 4.5}, "angles_deg": {"Ni52–Br67–Al65": 109, "Ni54–Br67–Al65": 107}, "imaginary_wavenumber_per_cm": 55, "bonded_neighbours_Å": {"Ni52": "Al44 2.41, Al42 2.45, Al63 2.47, Al60 2.48, Al57 2.51, Al58 2.52, Br67 2.68", "Ni54": "Al44 2.38, Al46 2.38, Al62 2.43, Al59 2.47, Al57 2.47, Al60 2.50, Ni38 2.77", "Al65": "Br66 2.24, Br67 2.90, Ni49 2.34, Ni55 2.40, Al63 2.71, Al62 2.87", "Br67": "Al63 2.55, Al65 2.90, Ni52 2.68"}, "bader_charges_e": {"Ni52": -1.51, "Ni54": -1.87, "Al65": 1.78, "Br67": -0.69}, "work_function_eV": 5.11, "dipole_e_Å": -0.04, "other_bonds_since_the_reactants": "Al63–Br67 formed, and Al57–Br67 parted"}, {"state": "the path's end", "is": "a minimum", "energy_eV": -0.11, "lengths_Å": {"Al65–Br67": 2.35, "Ni52–Br67": 3.96, "Ni54–Br67": 5.6}, "bonded_neighbours_Å": {"Ni52": "Al44 2.36, Al42 2.38, Al63 2.45, Al60 2.46, Al58 2.49, Al57 2.50, Ni37 2.77, Ni36 2.78", "Ni54": "Al44 2.37, Al46 2.39, Al62 2.44, Al57 2.47, Al59 2.48, Al60 2.49, Ni38 2.77", "Al65": "Br66 2.28, Br67 2.35, Ni49 2.42, Ni55 2.42, Al63 2.80, Al62 2.82", "Br67": "Al65 2.35, Al63 2.84"}, "bader_charges_e": {"Ni52": -1.85, "Ni54": -1.84, "Al65": 1.97, "Br67": -0.8}, "work_function_eV": 5.21, "dipole_e_Å": -0.1, "other_bonds_since_the_reactants": "Al63–Br67 formed, and Al57–Br67 parted"}, {"state": "the surface after the step", "is": "a minimum", "bonded_neighbours_Å": {"Ni52": "Al42 2.38, Al44 2.38, Al57 2.48, Al60 2.48, Al63 2.48, Al58 2.48", "Ni54": "Al44 2.38, Al46 2.38, Al60 2.48, Al57 2.48, Al59 2.48, Al62 2.48"}, "bader_charges_e": {"Ni52": -1.81, "Ni54": -1.81}, "work_function_eV": 4.87, "dipole_e_Å": 0.08}, {"state": "the leaving gas", "is": "a molecule of AlBr₂", "lengths_Å": {"Al65–Br67": 2.26}, "bonded_neighbours_Å": {"Al65": "Br66 2.26, Br67 2.26", "Br67": "Al65 2.26"}, "bader_charges_e": {"Al65": 1.56, "Br67": -0.78}, "moments_muB": {"molecule": 1.0, "Al65": 0.75, "Br66": 0.13, "Br67": 0.13}, "homo_lumo_gap_eV": {"r²SCAN+rVV10": 2.19}}]}, "structures": {"about": "Positions in Å of the reacting groups and the atoms that hold them, with the vacuum along +z. The minima and saddles are r²SCAN+rVV10's. The slab is periodic in its plane, so two bonded atoms may be printed a cell apart.", "the path's start": "Ni49 2.84 4.04 12.01; Ni50 -0.03 8.12 11.98; Ni52 2.88 8.12 11.98; Ni54 5.72 8.05 11.94; Ni55 0.02 4.04 12.01; Al62 1.43 1.92 12.08; Al63 1.43 6.06 12.04; Al65 1.43 3.99 13.88; Br66 1.43 4.01 16.12; Br67 1.43 7.71 14.01", "the saddle": "Ni49 2.83 3.99 11.95; Ni50 -0.10 8.09 11.89; Ni52 2.89 8.06 12.03; Ni54 5.73 8.03 11.94; Ni55 0.07 4.02 12.03; Al62 1.43 1.92 12.10; Al63 1.39 6.10 12.04; Al65 1.56 4.14 13.91; Br66 1.48 3.56 16.07; Br67 2.08 6.96 14.34", "the path's end": "Ni49 2.78 4.03 11.98; Ni50 -0.04 8.10 11.92; Ni52 2.90 8.10 11.92; Ni54 5.69 8.06 11.92; Ni55 0.08 4.03 11.98; Al62 1.43 1.93 12.09; Al63 1.43 6.16 12.18; Al65 1.43 4.01 13.99; Br66 1.43 2.34 15.54; Br67 1.43 6.12 15.02"}, "run_times": ["search for an adatom's site with the learned potential PET-MAD and D3(BJ), 2 runs (67 atoms): 372 to 434 s each on 16 vCPUs (AMD EPYC).", "r²SCAN+rVV10 relaxation in our DFT code, with the learned potential PET-MAD choosing the steps, 7 runs (64 to 67 atoms): 54 to 223 s each on 16 vCPUs (AMD EPYC, Intel Xeon).", "r²SCAN+rVV10 single point in our DFT code, with a search for lower electronic states, 10 runs (64 to 67 atoms): 269 to 552 s each on 16 vCPUs (AMD EPYC, Intel Xeon).", "r²SCAN+rVV10 relaxations of a molecule in our DFT code, from several shapes and spins (3 atoms): 226 s on 8 vCPUs (AMD EPYC).", "search for the step's paths with the learned potential PET-MAD and D3(BJ) (67 atoms): 1,177 s on 16 vCPUs (AMD EPYC).", "starts for a second search with the learned potential PET-MAD and D3(BJ) (67 atoms): 345 s on 8 vCPUs (AMD EPYC).", "searches for saddles and their ends with a learned potential, and not DFT, 6 runs (67 atoms): 4 to 54 s each on one shared H100.", "single points on a second search's paths with the learned potential PET-MAD and D3(BJ) (67 atoms): 39 s on 4 vCPUs (AMD EPYC).", "r²SCAN+rVV10 search for saddles and their ends in our DFT code, with the learned potential PET-MAD choosing the steps (67 atoms): 1,351 s on 16 vCPUs (AMD EPYC).", "r²SCAN+rVV10 relaxation of a molecule in our DFT code, with the learned potential PET-MAD choosing the steps, 2 runs (3 atoms): 42 to 44 s each on 8 vCPUs (AMD EPYC).", "r²SCAN+rVV10 single point of a molecule in our DFT code, with a search for lower electronic states, 2 runs (3 atoms): 31 to 39 s each on 8 vCPUs (AMD EPYC).", "rev-vdW-DF2 single point of a molecule in our DFT code, with a search for lower electronic states (3 atoms): 23 s on 8 vCPUs (AMD EPYC).", "RPBE single point of a molecule in our DFT code, with a search for lower electronic states (3 atoms): 16 s on 8 vCPUs (AMD EPYC).", "rev-vdW-DF2 single point in our DFT code, with a search for lower electronic states, 2 runs (67 atoms): 123 to 170 s each on 16 vCPUs (AMD EPYC, Intel Xeon).", "RPBE single point in our DFT code, with a search for lower electronic states, 2 runs (67 atoms): 199 to 346 s each on 16 vCPUs (AMD EPYC, Intel Xeon).", "rev-vdW-DF2 single points on 3 structures in our DFT code, with a search for lower electronic states (67 atoms): 660 s on 16 vCPUs (AMD EPYC).", "RPBE single points on 3 structures in our DFT code, with a search for lower electronic states (67 atoms): 348 s on 16 vCPUs (AMD EPYC).", "r²SCAN+rVV10 force constants by finite differences in our DFT code, 4 runs (64 to 67 atoms): 479 to 1,143 s each on 16 vCPUs (AMD EPYC).", "r²SCAN+rVV10 force constants by finite differences in our DFT code (3 atoms): 86 s on 8 vCPUs (AMD EPYC).", "relaxations with a learned potential, and not DFT (67 atoms): 1 s on one shared H100.", "r²SCAN+rVV10 rough relaxation of a proposed minimum in our DFT code, with the learned potential PET-MAD choosing the steps, 2 runs (67 atoms): 98 to 100 s each on 16 vCPUs (AMD EPYC 9755).", "r²SCAN+rVV10 rough relaxation of a proposed saddle across its mode in our DFT code, with the learned potential PET-MAD choosing the steps, 2 runs (67 atoms): 84 to 95 s each on 16 vCPUs (AMD EPYC 9755, Intel Xeon 6975P-C)."]}